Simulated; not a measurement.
{"formula": "C4H12GaNO", "space_group": "P2_1/c", "property": "spin–orbit splittings at the band edges", "method": {"name": "r²SCAN with spin–orbit coupling", "program": "dft", "known_error": "In our tests on 11 semiconductors with no atom heavier than tellurium, r²SCAN's split-off energies were typically 5% under the measured ones (in Carrier and Wei, arXiv:cond-mat/0403409), while its gaps are usually too narrow, and its spin splittings have had only one test against measurement (Sakano et al., arXiv:1205.3005)."}, "notes": ["The bands, and so the gap, were made self-consistent with spin–orbit coupling, with no atom moved.", "The crystal has an inversion, which with time reversal keeps every level twofold, so no band's spins are split.", "Coordinates of k are in the reciprocal axes of the conventional cell.", "The remaining notes are on the crystal's structure and ground state.", "In a crystal of molecules, the gap in r²SCAN+rVV10 was typically 35 to 45% narrower than by G₀W₀ in our tests."], "structure": {"cell": {"a": 6.869, "b": 8.519, "c": 11.316, "beta": 99.59}, "sites": [["N", "4e", 0.0656, 0.1118, 0.382], ["H", "4e", 0.0096, 0.7446, 0.276], ["H", "4e", 0.0529, 0.5393, 0.2907], ["H", "4e", 0.1238, 0.5869, 0.5065], ["H", "4e", 0.1935, 0.1108, 0.2256], ["H", "4e", 0.1688, 0.1581, 0.9122], ["H", "4e", 0.2147, 0.2168, 0.539], ["H", "4e", 0.3473, 0.5965, 0.6098], ["H", "4e", 0.3045, 0.0996, 0.7172], ["H", "4e", 0.3571, 0.1962, 0.4213], ["H", "4e", 0.3439, 0.6441, 0.4574], ["H", "4e", 0.4373, 0.5741, 0.261], ["H", "4e", 0.509, 0.0467, 0.6491], ["Ga", "4e", 0.2082, 0.626, 0.065], ["C", "4e", 0.0487, 0.1284, 0.2516], ["C", "4e", 0.2116, 0.2237, 0.4427], ["C", "4e", 0.2608, 0.6528, 0.5316], ["C", "4e", 0.3814, 0.4991, 0.1842], ["O", "4e", 0.1325, 0.5453, 0.9079]], "relaxed_in": "r²SCAN+rVV10", "starting_structure": "a measured one from the Crystallography Open Database"}, "values": {"r²SCAN_gap_without_the_coupling_eV": 4.94, "r²SCAN_gap_with_the_coupling_eV": 4.94, "valence_top_at": "near k = (0.5, 0.21, 0)", "conduction_bottom_at": "Γ", "valence_spin_splitting_meV": 0, "valence_spin_splitting_coefficient_α_eV_Å": 0, "conduction_spin_splitting_meV": 0, "conduction_spin_splitting_coefficient_α_eV_Å": 0}, "ground_state": {"method": "r²SCAN+rVV10", "program": "dft", "energy_above_hull_meV_per_atom": 226, "magnetic_order": "none"}, "notes_on_the_results": {"notes": ["Without the coupling, neither edge is a threefold level that lies clear of the other bands, so no split-off energy is given.", "The remaining notes are on the crystal's structure and ground state.", "Its volume ends 6% smaller than in the measured structure from which it began. The calculation leaves out thermal and zero-point expansion."]}, "run_times": {"this_property": ["r²SCAN single point, 2 runs (76 atoms): 11 s (16 k-points) and 18 s (72 k-points) on 16 vCPUs.", "r²SCAN single point with band energies, 2 runs (76 atoms, 16 k-points): 24 s (bands at 26 k-points) and 63 s (bands at 69 k-points) on 16 vCPUs (Intel Xeon).", "r²SCAN+SOC single point with band energies (76 atoms, 16 k-points, with a search for the band edges over many further k-points): 49 s on 16 vCPUs (Intel Xeon).", "Together these used 44 vCPU-minutes."]}}